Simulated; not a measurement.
{"property": "core-level binding energies and their shifts (XPS)", "surface": "bare Cu(100)", "species": "SiH3(NSi2H6) (trisilylamine), after a reaction on the surface. It is split into H8NSi3 (bonded to the surface's Cu) and H (bonded to the surface's Cu). Within the adsorbate 1 Si–H bond opened.", "structure_from": "r²SCAN+rVV10 in our DFT code relaxed it, after a search with a learned potential. That search was for the whole adsorbate and met this product on the way, so other products may lie lower, and the barrier to it wasn't calculated. In that functional it lies at -1.93 eV from the clean slab and the free adsorbate.", "series": ["Core levels of the products of the adsorption of the monoaminosilanes on bare Cu(100), changing the amino group"], "slab": "The slab was cut from the bulk crystal, with 4 atomic layers. The lowest 2 are held at the bulk's places. Here its cell has 64 Cu, 3 Si, 9 H and N in all, on 1.01 nm², which makes 0.99 of the added species per nm².", "definition": "A binding energy is the energy that takes one electron out of that atom's core shell, with the other electrons relaxed and the nuclei held, as in the main line of an X-ray photoelectron spectrum (XPS). It counts from the Fermi level. For a shift from a gas, the clean face's work function is added. A shift is this line less the other, so that a positive one is a higher binding energy. Its initial-state part is the change in the depth of the shell's Kohn–Sham level without a hole, and its final-state part is the rest, which is negative where the hole is better screened. Satellites, multiplets and vibrations are left out.", "method": "Plane-wave PAW DFT in VASP 6.6.1, in r²SCAN, RPBE and PBEsol, all on that one structure, with a cutoff of 450 eV, real-space projectors, Gaussian smearing of 0.15 eV, a shifted 4×4 mesh, and the Coulomb kernel cut off across the vacuum. The PAW files are Cu, Si_GW, H and N_GW. Each energy is the difference of two self-consistent total energies, with and without the hole (ΔSCF). The hole is spherical and has no spin, and the rest of the core is frozen. The runs have no spin. The electron goes to the Fermi level. Our own classical correction, for a charge and its mirror image with the calculated dipole, takes out the repulsion of the hole's periodic images. Charges are Bader's, from critic2, and count the hole's own. They're only a rough guide to a shift, since a hole makes its atom's basin swell, and the border between two atoms of one element moves easily. So a species' gain of Bader electrons overstates what the hole draws from the slab, most of all where its atom is bonded to the surface. A bond here is a distance within about 0.4 Å of the sum of two covalent radii. For H that is 0.3 Å, so a line's fragment may be named without an H that bridges to the surface.", "scale": "The calculation gives only differences, so each functional is made to match one measured line of each element, which no shift depends on: Si 2p3/2 at 107.1 eV in SiH4 gas (our estimate from the 107.3 eV that Ozaki et al., 2016 give for Si 2p, which we take for the doublet's centre); N 1s at 405.52 eV in NH3 gas (as given by Jana and Herbert, 2023); Cu 2p3/2 at 932.7 eV from the Fermi level in copper (as given by the X-Ray Data Booklet).", "known_errors": "Our lab check was on faces of metals, clean and with atoms or small molecules. r²SCAN missed 19 measured shifts of the substrate's own top atoms by 0.07 eV on average, or 20% of their mean size (RPBE by 0.06 eV and PBEsol by 0.06 eV), and by 0.1 at most, and had the right sign in 15 of the 15 of 0.2 eV or more. It missed 34 binding energies by 0.20 eV on average, or 0.05% (RPBE by 0.26 eV and PBEsol by 0.27 eV), and by 0.7 at most. In a change of those from one species or surface to another it missed by 0.29 eV, or 23% of the changes' mean size. That met our own marks. It had no case like this one, with such a species on this sort of substrate, so these values' errors may be larger. On the molecules by which we chose the PAW files, r²SCAN's shifts differed on average from those of all-electron PySCF, whose whole core relaxes, by 0.18 eV for Si (7%; 6 molecules; 0.11 eV in the final-state part alone), 0.04 eV for N (1%; 8 molecules; 0.02 eV in the final-state part alone) and 0.09 eV for Cu (16%; 3 molecules; 0.10 eV in the final-state part alone). In tests on Al, Cu or Ru, a line moved by 0.02 eV on average and 0.07 at most with the holes twice as far apart, at the same coverage (6 holes, in PBEsol); by 0.01 eV on average and 0.02 at most with a finer k-mesh (6 holes, in PBEsol); by 0.04 eV on average and 0.14 at most with a cutoff of 600 eV and exact projectors (6 holes, in r²SCAN). At the top of a tall species the holes' distance moved one by 0.11 eV. No thicker slab of a metal was tested. No shift of a surface species from a free molecule was checked against measurements, and such a one also has the error of the face's vacuum level. The lines are for this coverage, and include the field of the species in the other cells. In three PBEsol tests outside metals, a quarter of the coverage moved a line by 0.14 to 0.37 eV, or 14 to 27% of the species' change to the vacuum level. A line also depends on its structure: bonds 0.02 Å shorter moved one molecule's Hf 4f by 0.22 eV.", "substrate": {"about": "Its own lines are of a hole in a supercell of 64 atoms of the bulk crystal, at the slab's calculated lattice. The scales' crystals have lattices of their own, so even a pure metal's line can differ a little from the one that sets its scale.", "binding_energy_eV": {"Cu 2p3/2": {"r²SCAN": 932.8, "RPBE": 932.81, "PBEsol": 932.81}}, "clean_face's_work_function_eV": {"r²SCAN": 4.59, "RPBE": 4.37, "PBEsol": 4.68}, "work_function_with_the_species_in_r²SCAN_eV": 4.02}, "lines": [{"line": "Si 2p3/2", "atom": "Si1", "which_is": "Si in H8NSi3, bonded to 2 H and N, and to 4 Cu of the surface", "atoms_like_it_with_itself": 1, "bond_lengths_ang": {"H": [1.49, 1.6], "N": [1.84], "surface Cu": [2.41, 2.44, 2.48, 2.55]}, "height_over_the_clean_face's_outermost_heavy_atom_ang": 1.8, "binding_energy_eV": {"r²SCAN": 100.4, "RPBE": 100.41, "PBEsol": 100.41}, "shifts": [{"from": "free SiH3(NSi2H6)'s Si bonded to 3 H and N", "eV": {"r²SCAN": -2.17, "RPBE": -2.3, "PBEsol": -2.01}, "initial-state_part_in_r²SCAN_eV": 1.06, "final-state_part_in_r²SCAN_eV": -3.23}], "in_r²SCAN": {"bader_charge_without_and_with_the_hole_e": [1.8, 1.01], "species'_gain_of_bader_electrons_with_the_hole": 1.04, "correction_for_the_hole's_images_already_included_eV": 0.0}}, {"line": "N 1s", "atom": "N2", "which_is": "N in H8NSi3, bonded to 3 Si, and to Cu of the surface", "atoms_like_it_with_itself": 1, "bond_lengths_ang": {"Si": [1.74, 1.75, 1.84], "surface Cu": [2.24]}, "height_over_the_clean_face's_outermost_heavy_atom_ang": 2.3, "binding_energy_eV": {"r²SCAN": 397.88, "RPBE": 397.87, "PBEsol": 397.98}, "shifts": [{"from": "free SiH3(NSi2H6)'s N bonded to 3 Si", "eV": {"r²SCAN": -1.4, "RPBE": -1.56, "PBEsol": -1.34}, "initial-state_part_in_r²SCAN_eV": 1.32, "final-state_part_in_r²SCAN_eV": -2.72}], "in_r²SCAN": {"bader_charge_without_and_with_the_hole_e": [-2.26, -1.75], "species'_gain_of_bader_electrons_with_the_hole": 0.69, "correction_for_the_hole's_images_already_included_eV": -0.02}}, {"line": "Si 2p3/2", "atom": "Si3", "which_is": "Si in H8NSi3, bonded to 3 H and N, and to Cu of the surface", "atoms_like_it_with_itself": 1, "bond_lengths_ang": {"H": [1.48, 1.49, 1.54], "N": [1.74], "surface Cu": [2.79]}, "height_over_the_clean_face's_outermost_heavy_atom_ang": 2.6, "binding_energy_eV": {"r²SCAN": 101.11, "RPBE": 101.04, "PBEsol": 100.96}, "shifts": [{"from": "free SiH3(NSi2H6)'s Si bonded to 3 H and N", "eV": {"r²SCAN": -1.46, "RPBE": -1.67, "PBEsol": -1.46}, "initial-state_part_in_r²SCAN_eV": 1.19, "final-state_part_in_r²SCAN_eV": -2.65}], "in_r²SCAN": {"bader_charge_without_and_with_the_hole_e": [2.69, 1.76], "species'_gain_of_bader_electrons_with_the_hole": 0.67, "correction_for_the_hole's_images_already_included_eV": -0.02}}, {"line": "Si 2p3/2", "atom": "Si4", "which_is": "Si in H8NSi3, bonded to 3 H and N", "atoms_like_it_with_itself": 1, "bond_lengths_ang": {"H": [1.48, 1.49, 1.54], "N": [1.75]}, "height_over_the_clean_face's_outermost_heavy_atom_ang": 2.7, "binding_energy_eV": {"r²SCAN": 101.12, "RPBE": 101.06, "PBEsol": 100.97}, "shifts": [{"from": "free SiH3(NSi2H6)'s Si bonded to 3 H and N", "eV": {"r²SCAN": -1.45, "RPBE": -1.65, "PBEsol": -1.45}, "initial-state_part_in_r²SCAN_eV": 1.16, "final-state_part_in_r²SCAN_eV": -2.61}], "in_r²SCAN": {"bader_charge_without_and_with_the_hole_e": [2.7, 1.77], "species'_gain_of_bader_electrons_with_the_hole": 0.66, "correction_for_the_hole's_images_already_included_eV": -0.02}}, {"line": "Cu 2p3/2", "atom": "Cu5", "which_is": "surface Cu bonded to 8 Cu, and to N and Si of the species", "atoms_like_it_with_itself": 1, "bond_lengths_ang": {"Cu": "2.47 to 2.61", "species N": [2.24], "species Si": [2.48]}, "height_over_the_clean_face's_outermost_heavy_atom_ang": 0.0, "binding_energy_eV": {"r²SCAN": 932.76, "RPBE": 932.76, "PBEsol": 932.76}, "shifts": [{"from": "the substrate's own line", "eV": {"r²SCAN": -0.05, "RPBE": -0.06, "PBEsol": -0.05}, "initial-state_part_in_r²SCAN_eV": -0.18, "final-state_part_in_r²SCAN_eV": 0.13}], "in_r²SCAN": {"bader_charge_without_and_with_the_hole_e": [0.08, 0.59], "correction_for_the_hole's_images_already_included_eV": 0.0}}, {"line": "Cu 2p3/2", "atom": "Cu6", "which_is": "surface Cu bonded to H and 8 Cu", "atoms_like_it_with_itself": 4, "bond_lengths_ang": {"H": [1.87], "Cu": "2.47 to 2.55"}, "height_over_the_clean_face's_outermost_heavy_atom_ang": 0.0, "binding_energy_eV": {"r²SCAN": 932.65, "RPBE": 932.65, "PBEsol": 932.65}, "shifts": [{"from": "the substrate's own line", "eV": {"r²SCAN": -0.16, "RPBE": -0.16, "PBEsol": -0.16}, "initial-state_part_in_r²SCAN_eV": -0.39, "final-state_part_in_r²SCAN_eV": 0.23}], "in_r²SCAN": {"bader_charge_without_and_with_the_hole_e": [0.05, 0.52], "range_of_the_like_atoms'_initial-state_shifts_from_this_one_eV": [-0.03, 0.17], "correction_for_the_hole's_images_already_included_eV": 0.0}}, {"line": "Cu 2p3/2", "atom": "Cu7", "which_is": "surface Cu bonded to H and 8 Cu, and to Si of the species", "atoms_like_it_with_itself": 3, "bond_lengths_ang": {"H": [1.7], "Cu": "2.47 to 2.61", "species Si": [2.44]}, "height_over_the_clean_face's_outermost_heavy_atom_ang": 0.1, "binding_energy_eV": {"r²SCAN": 933.01, "RPBE": 933.0, "PBEsol": 933.01}, "shifts": [{"from": "the substrate's own line", "eV": {"r²SCAN": 0.2, "RPBE": 0.19, "PBEsol": 0.2}, "initial-state_part_in_r²SCAN_eV": 0.1, "final-state_part_in_r²SCAN_eV": 0.1}], "in_r²SCAN": {"bader_charge_without_and_with_the_hole_e": [0.07, 0.56], "range_of_the_like_atoms'_initial-state_shifts_from_this_one_eV": [-0.29, 0.11], "correction_for_the_hole's_images_already_included_eV": 0.0}}, {"line": "Cu 2p3/2", "atom": "Cu8", "which_is": "surface Cu bonded to 8 Cu, and to Si of the species", "atoms_like_it_with_itself": 1, "bond_lengths_ang": {"Cu": "2.46 to 2.54", "species Si": [2.55]}, "height_over_the_clean_face's_outermost_heavy_atom_ang": 0.0, "binding_energy_eV": {"r²SCAN": 932.73, "RPBE": 932.73, "PBEsol": 932.72}, "shifts": [{"from": "the substrate's own line", "eV": {"r²SCAN": -0.07, "RPBE": -0.08, "PBEsol": -0.09}, "initial-state_part_in_r²SCAN_eV": -0.26, "final-state_part_in_r²SCAN_eV": 0.19}], "in_r²SCAN": {"bader_charge_without_and_with_the_hole_e": [-0.03, 0.45], "correction_for_the_hole's_images_already_included_eV": 0.0}}], "agreement_of_the_functionals": {"shifts_whose_sign_they_agree_on": 6, "shifts_whose_sign_they_disagree_on": 0, "other_shifts_within_0.1_eV_of_zero_in_one_or_more": 2, "their_mean_span": "0.12 eV, or 14% of the shifts' mean size"}, "clean_face's_top_atoms'_binding_energies_in_r²SCAN_eV": ["Cu bonded to 8 Cu, 0.0 Å deep: 932.43", "Cu bonded to 12 Cu, 1.7 Å deep: 932.76"], "structure": {"about": "In Å, with z along the outward normal. The atoms with lines are numbered, and the rest of the species and the slab's nearest atoms follow.", "cell_ang": [[10.07, 0.0, 0.0], [0.0, 10.07, 0.0], [0.0, 0.0, 20.0]], "atoms": ["Si1 0.00 0.00 0.00", "N2 -1.28 1.22 0.51", "Si3 -2.92 0.75 0.89", "Si4 -0.78 2.83 0.96", "Cu5 -1.24 1.28 -1.73", "Cu6 1.32 3.71 -1.74", "Cu7 -1.19 -1.33 -1.67", "Cu8 1.35 -1.27 -1.75", "H -3.92 1.54 0.03", "H -3.27 1.18 2.27", "H -3.14 -0.71 0.74", "H -0.96 -1.28 0.01", "H 0.74 -0.28 1.27", "H -1.30 3.15 2.31", "H 0.70 2.94 0.92", "H -1.42 3.90 0.06", "Cu -3.81 1.27 -1.70", "Cu -1.23 3.81 -1.69", "H 2.56 2.48 -1.09", "Cu 1.29 1.19 -1.65", "Cu -2.49 2.51 -3.47", "Cu 2.55 -2.53 -3.50", "Cu -1.23 -3.80 -1.78", "Cu 3.79 3.75 -1.74", "Cu 0.01 2.50 -3.48", "Cu 2.55 -0.02 -3.53", "Cu 3.83 -1.27 -1.78", "Cu -2.48 -0.01 -3.46", "Cu 2.52 2.48 -3.54", "Cu -2.47 -2.51 -3.48", "Cu 0.04 4.99 -3.48", "Cu 2.55 5.01 -3.51", "Cu 0.02 -0.01 -3.50", "Cu 0.04 -2.53 -3.50", "Cu 1.29 -3.80 -1.79", "Cu -3.74 -1.29 -1.76", "Cu -3.77 3.80 -1.79", "Cu 3.75 1.26 -1.75", "Cu 3.81 -3.79 -1.77", "Cu 1.29 -1.27 -5.29"]}, "run_times": ["the ground state of a slab in VASP, in PBEsol and then RPBE and then r²SCAN (77 atoms): 1,913 s on 16 vCPUs (AMD EPYC).", "a core hole of a slab in VASP, in PBEsol and then RPBE and then r²SCAN, 8 runs (77 atoms): 1,437 to 2,340 s each on 16 vCPUs (AMD EPYC, Intel Xeon)."]}